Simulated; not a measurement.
{"formula": "Nd3Si2O8Cl", "space_group": "Pnma", "property": "lattice thermal conductivity", "of": {"temperature_K": 600}, "method": {"name": "the phonons' Boltzmann equation with three-phonon, four-phonon and isotope scattering, and wave-like tunnelling between branches, on forces from r²SCAN", "program": "Our DFT code, phono3py 4.13 and FourPhonon 1.3, with our own scripts for the force constants", "known_error": "In our test of r²SCAN near 300 K on 44 crystals that are bonded in three dimensions, it lay typically 13% above single crystals' measured values and 50% above polycrystals', and one in ten was off by a factor of 2."}, "notes": ["The conductivity is a mean over directions, for the perfect lattice as it is at 0 K, whether or not that survives to this temperature.", "The force constants were fitted to the forces in 36 randomly displaced supercells, with Born charges found by perturbation theory in our DFT code with r²SCAN.", "The strongest bonds set the cubic forces' share, which says little of a loosely held atom.", "The carriers' medians are weighted by the heat that each mode carries, and that of the free path needn't be the product of the other two. These medians follow whichever modes still carry the heat, so more scattering can raise them.", "Branches are counted from the lowest at each wavevector.", "The phonons' mesh has 75 wavevectors, and a listed mode's share of the heat is that of all its equivalent wavevectors together. The modes nearest Γ also stand for the longer waves that the mesh misses, so their shares, and those of the lowest frequencies, depend on the mesh.", "Tunnelling between branches is in the conductivity, and is left out of the shares of the heat and of the medians.", "The 4f levels of Nd, which scatter phonons and hold heat in a real crystal, are left out.", "An element's sites are numbered in the order in which the structure lists them.", "Wavevectors q are in the reciprocal axes of the conventional cell.", "Our tests of these vibrations against measurement had no crystal with a partly filled 4f shell in the core.", "The remaining notes are on the crystal's structure and ground state.", "Nd is calculated as trivalent, with its 4f electrons held in the core, so their moment and levels are left out. Its PAW file is pslibrary's, regenerated with an added f projector that was set by agreement with VASP.", "The gap in r²SCAN is usually too narrow, but the 4f levels that are left out, above all Pr's and Tb's, can really lie inside a wide gap, and make the real one narrower still."], "values": {"conductivity_W_per_m_K": 2.2, "conductivity_by_axis_W_per_m_K": {"a": 2.5, "b": 2.0, "c": 2.1}, "isotopically_pure_conductivity_W_per_m_K": 2.2, "conductivity_in_100_nm_grains_W_per_m_K": 1.9, "conductivity_by_axis_within_one_100_nm_grain_W_per_m_K": {"a": 2.1, "b": 1.6, "c": 1.9}, "frequency_below_which_heat_is_carried_in_100_nm_grains_cm-1": {"50%": 65, "90%": 268}, "percent_of_heat_by_the_lowest_three_branches_in_100_nm_grains": 43, "lattice_thermal_diffusivity_mm2_per_s": 0.87, "isochoric_heat_capacity_MJ_per_m3_K": 2.55, "heat_carriers": {"median_free_path_nm": 16, "median_speed_km_per_s": 2.8, "median_lifetime_ps": 4.7, "percent_of_heat_capacity_that_carries_half_the_heat": 0.65}, "frequency_below_which_heat_is_carried_cm-1": {"50%": 61, "90%": 181}, "percent_of_heat_by_frequency_cm-1": {"0 to 50": 43, "50 to 100": 39, "100 to 150": 6, "150 to 200": 3, "200 to 250": 1, "250 to 300": 1, "300 to 350": 1, "350 to 400": 1, "400 to 450": 1, "450 to 500": 1, "over 500": 4}, "percent_of_heat_by_branch": {"1": 23, "2": 19, "3": 8, "4": 5, "5": 9, "6": 2, "7 to 168": 34}, "modes_that_carry_the_most_heat": [{"branch": 2, "at": "q = (0, 1/3, 0)", "equivalent_wavevectors": 2, "frequency_cm-1": 18, "speed_km_per_s": 3.0, "lifetime_ps": 63, "percent_of_heat": 5.0}, {"branch": 1, "at": "q = (1/5, 1/3, 1/5)", "equivalent_wavevectors": 8, "frequency_cm-1": 49, "speed_km_per_s": 3.5, "lifetime_ps": 6.3, "percent_of_heat": 3.5}, {"branch": 1, "at": "q = (1/5, 1/3, 0)", "equivalent_wavevectors": 4, "frequency_cm-1": 37, "speed_km_per_s": 3.2, "lifetime_ps": 12, "percent_of_heat": 3.1}, {"branch": 2, "at": "q = (1/5, 1/3, 0)", "equivalent_wavevectors": 4, "frequency_cm-1": 39, "speed_km_per_s": 3.9, "lifetime_ps": 7.8, "percent_of_heat": 3.0}, {"branch": 1, "at": "q = (1/5, 0, 0)", "equivalent_wavevectors": 2, "frequency_cm-1": 23, "speed_km_per_s": 2.7, "lifetime_ps": 26, "percent_of_heat": 3.0}, {"branch": 5, "at": "q = (0, 1/3, 0)", "equivalent_wavevectors": 2, "frequency_cm-1": 39, "speed_km_per_s": 5.8, "lifetime_ps": 9.5, "percent_of_heat": 2.8}, {"branch": 1, "at": "q = (0, 0, 1/5)", "equivalent_wavevectors": 2, "frequency_cm-1": 31, "speed_km_per_s": 2.9, "lifetime_ps": 19, "percent_of_heat": 2.8}, {"branch": 5, "at": "q = (1/5, 1/3, 0)", "equivalent_wavevectors": 4, "frequency_cm-1": 64, "speed_km_per_s": 4.8, "lifetime_ps": 4.6, "percent_of_heat": 2.7}], "heat_capacity_weighted_anharmonic_linewidth_percent_of_frequency": 3.2, "cubic_forces_at_classical_thermal_displacements_percent_of_harmonic": 19, "four_phonon_percent_of_heat_carrying_phonons_scattering": 9, "tunnelling_percent_of_conductivity": 21}, "structure": {"cell": {"a": 7.132, "b": 18.228, "c": 6.329}, "sites": [["Nd", "4c", 0.1939, 0.25, 0.1182], ["Nd", "8d", 0.0232, 0.5912, 0.3739], ["Si", "8d", 0.0321, 0.6, 0.8785], ["O", "8d", 0.0172, 0.5313, 0.7178], ["O", "8d", 0.0448, 0.6736, 0.724], ["O", "8d", 0.152, 0.1185, 0.9726], ["O", "8d", 0.2022, 0.5954, 0.0465], ["Cl", "4c", 0.4425, 0.25, 0.7583]], "relaxed_in": "r²SCAN", "starting_structure": "a measured one from the Crystallography Open Database"}, "ground_state": {"method": "r²SCAN", "program": "our DFT code", "energy_above_hull_meV_per_atom": 0, "magnetic_order_without_4f_moments": "none"}, "notes_on_the_results": {"notes": ["The conductivity would be 9% higher without four-phonon scattering, and unchanged in the relaxation-time approximation.", "Our own correction for the longest sound waves, which phono3py's mesh samples poorly, gives 13% of the conductivity.", "The grains' walls are taken to scatter every phonon. The conductivity in grains includes 0.47 W/(m K) of tunnelling, which was calculated again with the walls' scattering added to the modes' widths. The values by axis within one grain include tunnelling.", "Tunnelling isn't calculated again for the mean values without four-phonon scattering and with one isotope of each element, but is held at 0.47 W/(m K).", "By the fitted force constants, the lowest optical mode at Γ is 27 cm⁻¹, moving the atoms mostly along a, with 71% of its kinetic energy on Nd (47% on Nd2 and 24% on Nd1) and 17% on O; and the lowest mode of the waves that double the cell, at q = (0, 1/2, 0), is 17 cm⁻¹, moving the atoms mostly along a, with 68% of its kinetic energy on Nd (45% on Nd2 and 23% on Nd1) and 19% on O. Under 40 cm⁻¹ the fit can be off by tens of cm⁻¹, and can hide a weak instability. A mode can be low because its atoms are heavy, so these shares needn't show which atom is held most loosely.", "A separate calculation of its harmonic spectrum, by frozen waves, found no imaginary mode at its own wavevectors."]}, "run_times": {"this_property": ["Drawing of randomly displaced supercells: 6 s on 4 vCPUs (Intel Xeon).", "Our DFT code, r²SCAN single point, 40 runs: from 16 s (168 atoms, 2 k-points) to 2.4 min (280 atoms, 2 k-points) on 16 vCPUs, summing to 35 min.", "Our DFT code, r²SCAN DFPT permittivity and Born charges with their ground state (56 atoms, 12 k-points): 4.2 min on 16 vCPUs (AMD EPYC).", "phono3py and FourPhonon, phonon Boltzmann transport with three-phonon scattering and randomly sampled four-phonon processes, after a fit of force constants to given forces (56 atoms, 75 three-phonon q-points): 11 min on 16 vCPUs (Intel Xeon).", "Together these used 13 vCPU-hours."]}}